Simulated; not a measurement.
{"formula": "NaLaCu2As2", "space_group": "P-3m1", "property": "band gap", "method": {"name": "HSE06, without phonons or spin–orbit coupling", "program": "dft", "known_error": "In our tests HSE06 closed several narrow gaps, of up to 0.3 eV, and an optical one of 0.75 eV. A zero can also be false where the real crystal has a lower symmetry."}, "values": {"band_gap_eV": 0.0}, "structure": {"cell": {"a": 4.199, "c": 8.075}, "sites": [["Na", "1a", 0, 0, 0], ["La", "1b", 0, 0, 0.5], ["Cu", "2d", "1/3", "2/3", 0.2402], ["As", "2d", "1/3", "2/3", 0.7438]], "relaxed_in": "r²SCAN", "starting_structure": "a calculated one, made by putting other elements into a structure from the Materials Project or the Crystallography Open Database and relaxing it with the learned potential PET-OMat"}, "ground_state": {"method": "r²SCAN", "program": "dft", "energy_above_hull_meV_per_atom": 1, "band_gap_eV": 0.0, "magnetic_order": "none"}, "notes_on_the_results": {"notes": ["The valence and conduction bands overlap, by at least 0.25 eV."]}, "run_times": {"this_property": ["HSE06 single point with band energies (6 atoms, 196 k-points, bands at 1 k-point): 20 s on 16 vCPUs (AMD EPYC)."]}}